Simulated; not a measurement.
{"property": "hyperfine couplings of a paramagnetic defect, as ESR and ENDOR would see them", "host": "silicon", "formula": "Si", "defect": "Co on a site of Si", "symbol": "Co_Si", "charge": -2, "spin_S": "3/2", "method": "Every coupling is calculated by DFT, and not measured, in the plane-wave PAW program VASP 6.6.1 (a patched build), with the tensors as in Szász, Hornos, Marsman and Gali (Phys. Rev. B 88, 075202). Each is under its method's name: the screened hybrid HSE06; DD-PBE0, an unscreened hybrid with a share of 1/ε∞ = 0.089 of exact exchange (with ε∞ from HSE06 in our DFT code); the meta-GGA r²SCAN; or the GGA PBEsol. With less exact exchange a trapped carrier tends to spread further. The cell has 216 sites, on r²SCAN's lattice from our DFT code, with the Γ point alone, a cutoff of 400 eV and the PAW files Co_pv and Si_GW. The starting structure and the spin came from an earlier search over sites, shapes and spins, in r²SCAN and HSE06 in our DFT code. HSE06 relaxed it at that spin, aiming at forces under 0.05 eV/Å. Each method was then made self-consistent at that one structure and spin, from HSE06's orbitals. To show the one k-point's error, which is probably smaller in the hybrids, PBEsol was also run on a 2×2×2 Monkhorst–Pack mesh. The contact term includes VASP's perturbative term for the core's polarisation at Co, which VASP finds with a GGA's potential in every method. It leaves out the frozen core's polarisation at Si. No zero-field splitting is given, since this method can't give one for spins on heavier atoms or on separate anions. The calculation is scalar-relativistic, with no spin–orbit coupling, and so has no g shift and no orbital term. It has no vibrations either. Nuclear spins, moments and abundances are from EasySpin's table, after Stone (IAEA INDC(NDS)-0658 and 0650).", "lab_check": "For transition-metal guests' own nuclei, the method missed its check against 28 measured couplings: HSE06's median error in a coupling's size was 39%, with 8 within 30%. DD-PBE0's was 39%, r²SCAN's 51% and PBEsol's 48%. Even the 16 d³ and d⁵ ions of V to Fe, which have little orbital moment, were all too small in size in HSE06, by 30 to 57%. The 5 d⁷ and d⁸ ions of Co, Ni and Cu, whose orbital term is left out, were all too large, by 15 to 216%. For nuclei other than transition-metal guests' own, the method passed its check against 73 measured couplings of 45 centres: HSE06's median error in a coupling's size was 7%, with 65 within 30%. DD-PBE0's was 7%, r²SCAN's 10% and PBEsol's 19%. HSE06's median error in 16 measured quadrupole couplings' sizes was 8%, and 58 of 71 centres had the point group of their source's model. Signs weren't checked, and many of the measured values were read from abstracts or from others' tables. Another 8 measured centres have no finished calculation.", "known_error": "In tests in HSE06 on a few centres, the largest coupling of the atom with the most spin changed by up to 7% in a cell twice as large (5 centres, in SiC, AlN, Si₃N₄ and HfO₂), by up to 3% with a higher cutoff and finer grids (9 centres), and by under 1% when relaxed further (10). In the first two of those tests, weaker couplings changed by up to 11% and 6%. All of those were at the Γ point. For five more centres in smaller cells of InGaZnO₄, In₂O₃ and ZnO, three of them at a mean-value point, the higher cutoff and finer grids changed none by over 4%. In narrower gaps the spin reaches further, and the errors are larger: for Se⁺ in Si, in PBEsol, 512 sites on a mesh changed the nearest Si's coupling by about 20%, and a weaker one by over a factor of two. Each PAW file was tested on a few small radicals or free ions, against all-electron X2C in PySCF in the same functional, with the coupling's operator by our own code. Each isotope below has VASP's error in a for the worst test with s-like spin, and for the worst with pure p or d spin, whose a comes from polarisation alone, where there was such a test. Those errors are percentages of the all-electron HSE06 value, and a positive one lies on the side away from zero. With p or d spin, much of r²SCAN's and PBEsol's difference from HSE06 in a is this error in the core's treatment, so b and the atoms' spins compare the functionals more fairly. The field gradients weren't tested in that way. Quadrupole couplings of B, Zn, Ga, Ge and In may be somewhat off. Searching 47 defects again, with three times the random moves, found a state that was over 0.1 eV lower at 5 of their 154 stable charges (3%), all in oxides.", "definitions": "Couplings are for H = S·A·I, with the state's whole spin S, and include the sign of the isotope's magnetic moment. The isotropic part a is the contact term. The axial part b is half of the dipolar principal value of largest size, so an axial tensor has a + 2b along its axis and a − b across it. At g = 2, 28.0 MHz splits a line by 1 mT. Vzz is the electric field gradient's principal value of largest size, and η is |Vxx − Vyy|/|Vzz|. In the methods other than HSE06, b and Vzz are from the principal values whose axes lie nearest to HSE06's. An atom's spin is the net spin, in electrons, of all the space that is nearer to it than to any other atom, so a vacancy's is shared among its neighbours. The parts by angular momentum are those within its PAW sphere, which misses much of a diffuse orbital and can take in some of a neighbour's. Places are in Å from the defect's middle. They and the axes are in the Cartesian frame of the primitive cell below. A small v is a vacancy.", "notes": ["In PBEsol the largest coupling of the atom with the most spin differs between the one k-point and the mesh by 29% of the larger, so the other methods' values may be rough too.", "Spin lies in the d shell of Co. Except in high-spin d⁵ and octahedral d³, the missing orbital term can change its couplings by up to a factor of three, or even their sign."], "structure_in_HSE06": {"in_words": "One Co lies on a 4-fold site of Si, with 4 Si at 2.31 Å.", "atoms_as_element_x_y_z_spin": ["Co 0.00 0.00 0.00 2.34", "Si 1.33 1.33 1.34 0.05", "Si 1.33 -1.34 -1.33 0.05", "Si -1.34 -1.34 1.33 0.05", "Si -1.34 1.33 -1.34 0.05"]}, "spin_on_all_atoms_by_element": {"HSE06": {"Co": 2.34, "Si": 0.66}, "DD-PBE0": {"Co": 1.94, "Si": 1.06}, "r²SCAN": {"Co": 1.99, "Si": 1.01}, "PBEsol": {"Co": 1.22, "Si": 1.78}, "PBEsol on the mesh": {"Co": 1.55, "Si": 1.45}}, "isotopes": {"⁵⁹Co": {"I": "7/2", "γ/2π_MHz/T": 10.077, "Q_barn": 0.42, "natural_abundance_percent": 100.0, "tests_on_radicals": {"with pure d spin": {"all_electron_a_in_HSE06_MHz": -307, "VASP's_error_percent": {"HSE06": 6, "r²SCAN": 34, "PBEsol": 7}}}}, "²⁹Si": {"I": "1/2", "γ/2π_MHz/T": -8.465, "natural_abundance_percent": 4.6832, "tests_on_radicals": {"with s-like spin": {"all_electron_a_in_HSE06_MHz": -416, "VASP's_error_percent": {"HSE06": 1, "r²SCAN": -5, "PBEsol": 2}}, "with pure p spin": {"all_electron_a_in_HSE06_MHz": -145, "VASP's_error_percent": {"HSE06": 3, "r²SCAN": -15, "PBEsol": 8}}, "VASP's_error_in_b_in_HSE06_percent": -1}}}, "about_the_shells": "No symmetry was imposed on the runs. The approximate point group has those of the crystal's operations that keep the nearby atoms within 0.07 Å (0.2 Å in a flexible network, if its bonds match), and the main spins and their couplings within 15%, in HSE06 or on a mesh if one was run. Spins and tensors are averaged over it, since the supercell and its k-point often have less symmetry than the defect. Where they split like nuclei by more than that, the group found is too low. A shell is the nuclei of one element that lie about as far from the defect's middle and whose principal values match within about 5% of the largest, by symmetry or by chance. Its values are their mean, and its place, neighbours and axis are those of one of them. Only the defect's own atoms, those with the most spin and the most strongly coupled are given, and none that lies nearly as close to the defect's image in the next cell. The values are for one frozen structure, whose spin can be gathered on fewer atoms than ESR finds. A real centre that hops or tunnels between like distortions shows their average, and one on another of the host's sites may differ.", "approximate_point_group": "Td", "shells": [{"nucleus": "⁵⁹Co", "count": 1, "role": "the defect's own and the one with the most spin in HSE06", "place_Å": "0.00 0.00 0.00", "neighbours": "4 Si at 2.31 Å", "spin_on_each_atom": {"HSE06": 2.341, "DD-PBE0": 1.944, "r²SCAN": 1.992, "PBEsol": 1.218, "PBEsol on the mesh": 1.546}, "spin_in_its_sphere_in_HSE06": {"s": 0.014, "p": 0.107, "d": 2.042}, "isotropic_a_MHz": {"HSE06": -63.4, "DD-PBE0": -47.9, "r²SCAN": -36.6, "PBEsol": -19.7, "PBEsol on the mesh": -27.8}, "core's_part_of_a_in_HSE06_MHz": -176, "axial_b_MHz": {"HSE06": 0.0, "DD-PBE0": 0.0, "r²SCAN": 0.0, "PBEsol": 0.0, "PBEsol on the mesh": 0.0}, "principal_values_in_HSE06_MHz": [-63.4, -63.4, -63.4], "quadrupole_coupling_eQVzz/h_MHz": {"HSE06": 0.0, "DD-PBE0": 0.0, "r²SCAN": 0.0, "PBEsol": 0.0, "PBEsol on the mesh": 0.0}}, {"nucleus": "²⁹Si", "count": 12, "place_Å": "-4.09 4.09 -1.35", "from_the_nearest_atom_with_the_most_spin_Å": 5.94, "neighbours": "4 Si at 2.35 to 2.36 Å", "spin_on_each_atom": {"HSE06": 0.012, "DD-PBE0": 0.018, "r²SCAN": 0.018, "PBEsol": 0.02, "PBEsol on the mesh": 0.022}, "spin_in_its_sphere_in_HSE06": {"s": 0.002, "p": 0.004}, "isotropic_a_MHz": {"HSE06": -5.09, "DD-PBE0": -7.07, "r²SCAN": -7.62, "PBEsol": -12.6, "PBEsol on the mesh": -10.3}, "axial_b_MHz": {"HSE06": -0.51, "DD-PBE0": -0.72, "r²SCAN": -0.73, "PBEsol": -0.68, "PBEsol on the mesh": -0.73}, "principal_values_in_HSE06_MHz": [-6.11, -4.63, -4.53], "axis_of_b_in_HSE06": "0.58 -0.58 0.56"}, {"nucleus": "²⁹Si", "count": 12, "caution": "Some of these results are doubtful; see the notes after them.", "place_Å": "0.03 -2.72 -2.71", "from_the_nearest_atom_with_the_most_spin_Å": 3.84, "neighbours": "4 Si at 2.35 to 2.36 Å", "spin_on_each_atom": {"HSE06": 0.018, "DD-PBE0": 0.025, "r²SCAN": 0.023, "PBEsol": 0.026, "PBEsol on the mesh": 0.03}, "spin_in_its_sphere_in_HSE06": {"s": 0.002, "p": 0.003, "d": 0.002}, "isotropic_a_MHz": {"HSE06": -4.82, "DD-PBE0": -5.45, "r²SCAN": -5.49, "PBEsol": -3.43, "PBEsol on the mesh": -7.5}, "axial_b_MHz": {"HSE06": -0.57, "DD-PBE0": -0.75, "r²SCAN": -0.76, "PBEsol": -0.63, "PBEsol on the mesh": -0.78}, "principal_values_in_HSE06_MHz": [-5.96, -4.26, -4.25], "axis_of_b_in_HSE06": "0.62 0.56 0.56", "notes_on_the_results": {"caution": ["Between the one k-point and the mesh, PBEsol differs by over a third in this shell's largest hyperfine coupling, so every method is rough there."]}}, {"nucleus": "²⁹Si", "count": 4, "caution": "Some of these results are doubtful; see the notes after them.", "place_Å": "1.33 -1.34 -1.33", "from_the_nearest_atom_with_the_most_spin_Å": 2.31, "neighbours": "1 Co at 2.31 Å and 3 Si at 2.34 to 2.35 Å", "spin_on_each_atom": {"HSE06": 0.052, "DD-PBE0": 0.102, "r²SCAN": 0.098, "PBEsol": 0.117, "PBEsol on the mesh": 0.114}, "spin_in_its_sphere_in_HSE06": {"p": -0.002, "d": 0.005}, "isotropic_a_MHz": {"HSE06": -2.38, "DD-PBE0": -11.0, "r²SCAN": -8.64, "PBEsol": -5.71, "PBEsol on the mesh": -15.3}, "axial_b_MHz": {"HSE06": -1.07, "DD-PBE0": -2.84, "r²SCAN": -2.83, "PBEsol": -3.67, "PBEsol on the mesh": -3.1}, "principal_values_in_HSE06_MHz": [-4.52, -1.31, -1.31], "axis_of_b_in_HSE06": "0.58 -0.58 -0.58", "notes_on_the_results": {"caution": ["Between the one k-point and the mesh, PBEsol differs by over a third in this shell's largest hyperfine coupling, so every method is rough there."]}}, {"nucleus": "²⁹Si", "count": 12, "place_Å": "-5.46 5.45 0.00", "from_the_nearest_atom_with_the_most_spin_Å": 7.71, "neighbours": "4 Si at 2.35 to 2.36 Å", "spin_on_each_atom": {"HSE06": 0.004, "DD-PBE0": 0.007, "r²SCAN": 0.007, "PBEsol": 0.013, "PBEsol on the mesh": 0.011}, "spin_in_its_sphere_in_HSE06": {"p": 0.002}, "isotropic_a_MHz": {"HSE06": -1.44, "DD-PBE0": -1.82, "r²SCAN": -2.02, "PBEsol": -1.99, "PBEsol on the mesh": -3.54}, "axial_b_MHz": {"HSE06": -0.21, "DD-PBE0": -0.32, "r²SCAN": -0.33, "PBEsol": -0.5, "PBEsol on the mesh": -0.3}, "principal_values_in_HSE06_MHz": [-1.86, -1.25, -1.2], "axis_of_b_in_HSE06": "0.65 -0.65 -0.38"}, {"nucleus": "²⁹Si", "count": 6, "place_Å": "-5.44 0.00 0.00", "from_the_nearest_atom_with_the_most_spin_Å": 5.44, "neighbours": "4 Si at 2.36 Å", "spin_on_each_atom": {"HSE06": 0.001, "DD-PBE0": 0.001, "r²SCAN": 0.001, "PBEsol": 0.004, "PBEsol on the mesh": 0.002}, "isotropic_a_MHz": {"HSE06": -0.32, "DD-PBE0": -0.48, "r²SCAN": -0.45, "PBEsol": -0.31, "PBEsol on the mesh": -0.36}, "axial_b_MHz": {"HSE06": -0.09, "DD-PBE0": -0.08, "r²SCAN": -0.07, "PBEsol": -0.01, "PBEsol on the mesh": -0.06}, "principal_values_in_HSE06_MHz": [-0.5, -0.25, -0.21], "axis_of_b_in_HSE06": "1.00 0.00 0.00"}], "agreement_between_methods": {"about": "Each is against HSE06. The overlap is 1 − Σ|s − s′|/Σ(|s| + |s′|) over all atoms, and is 1 where their spins are the same. The counts and the mean are over the shells above that have a principal value of 5 MHz or more in HSE06, and the mean is of the changes' sizes, in the principal value whose axis lies nearest to that of HSE06's largest.", "DD-PBE0": {"overlap_of_the_atoms'_spins": 0.87, "shells_with_the_same_sign_of_a": "3 of 3", "same_strongest_shell": true, "mean_change_in_the_largest_principal_value_percent": 27}, "r²SCAN": {"overlap_of_the_atoms'_spins": 0.88, "shells_with_the_same_sign_of_a": "3 of 3", "same_strongest_shell": true, "mean_change_in_the_largest_principal_value_percent": 36}, "PBEsol": {"overlap_of_the_atoms'_spins": 0.63, "shells_with_the_same_sign_of_a": "3 of 3", "same_strongest_shell": true, "mean_change_in_the_largest_principal_value_percent": 73}}, "host_crystal": {"space_group": "Fd-3m", "primitive_cell_Å": ["0.0000 2.7221 -2.7221", "-2.7221 -2.7221 0.0000", "0.0000 2.7221 2.7221"], "supercell_matrix": [[-3, -6, -3], [-3, 0, 3], [-3, 0, -3]], "nearest_image_Å": 16.3}, "run_times": ["a rough start in PBEsol or PBEsol+U, an HSE06 relaxation, and the couplings in HSE06 and then in the three other methods, and in PBEsol on a mesh, in VASP (216 atoms): 5,855 s on 32 vCPUs (Intel Xeon)."]}